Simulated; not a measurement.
{"formula": "MgSiO3", "space_group": "Pbcn", "property": "relaxed structure and formation energy", "method": {"name": "r²SCAN", "program": "dft", "known_error": "On oxides and halides in our tests, it missed measured formation enthalpies by 0.07 eV per atom and volumes by 1% on average. Its competing phases and elements may have used any of our builds. Put on one zero, their energies agreed within 0.13 meV per atom in nine of ten, but about one magnetic run in fifty ended in another state."}, "notes": ["A learned potential took the relaxation's first steps, and DFT finished it. No distortion of lower symmetry was looked for, except any that an order of spins or orbitals brings, so the crystal may be unstable against one.", "The hull is built from a list of measured and predicted phases of these elements, in the same method. Most of those were relaxed by a learned potential and then loosely by DFT, which in a few left the potential's cell as it was.", "A label such as Mg1 counts that element's sites, in the structure's order.", "The formation energy is relative to hcp Mg, diamond Si and O₂ molecules.", "A real form can lie above another if it is made at high pressure or temperature. DFT can also misrank two forms, as r²SCAN puts rutile above anatase, and hcp Co above bcc.", "The gap in r²SCAN is typically 20 to 30% too narrow, by our tests."], "caution": "Some of these results are doubtful; see the notes after them.", "values": {"formation_energy_eV_per_atom": -3.063, "energy_above_hull_meV_per_atom": 6, "cohesive_energy_eV_per_atom": 6.04, "band_gap_eV": 5.54, "gap_is_direct": true, "least_direct_gap_eV": 5.54, "density_g_per_cm3": 3.1, "volume_Å3_per_atom": 10.75, "magnetic_order": "none", "dimensions_of_bonding": 3, "is_polar": false, "nearest_neighbours_Å": {"Si–O": 1.59, "Mg–O": 2.01}, "neighbours": {"Mg1": "6 O (2 at 2.01, 2 at 2.06 and 2 at 2.19 Å) [MgO₆ octahedron, angles 81 to 96°]", "Mg2": "6 O (4 at 2.05 and 2 at 2.33 Å)", "Si": "4 O at 1.59 to 1.67 Å [SiO₄ tetrahedron, angles 99 to 119°]", "O1": "1 Si at 1.61 Å and 3 Mg (1 at 2.05, 1 at 2.06 and 1 at 2.19 Å)", "O2": "1 Si at 1.59 Å and 2 Mg at 2.01 and 2.05 Å", "O3": "2 Si at 1.65 and 1.67 Å (138° apart) and 1 Mg at 2.33 Å"}, "shortest_distances_of_other_pairs_Å": {"Mg–Si": 2.86, "Mg–Mg": 3.03, "Si–Si": 3.1}, "lowest_mixture_of_other_formulas": [{"formula": "Mg2SiO4", "space_group": "Pnma", "share_of_atoms": 0.7, "formation_energy_eV_per_atom": -3.079, "structure_is_from": "the Materials Project"}, {"formula": "SiO2", "space_group": "P3_221", "share_of_atoms": 0.3, "formation_energy_eV_per_atom": -3.021, "structure_is_from": "the Materials Project"}], "energy_above_that_mixture_meV_per_atom": -1}, "measured": ["Measured at 298 K: a = 9.257 Å, b = 8.739 Å and c = 5.319 Å (Kanzaki and Xue, Journal of Mineralogical and Petrological Sciences 112, 359, 2017; COD 1548549). The relaxed volume is 0.1% smaller. In the measured cell, the relaxed fractional coordinates put every atom within 0.06 Å of its measured place.", "Measured on MgSiO3 (enstatite, Pbca): band gap 8.8 eV (300 K, normal-incidence specular reflectance).", "Measured: density 3.1 g/cm³ (protoenstatite, 293 K).", "Measured: density 3.101 g/cm³ (protoenstatite, 298 K, X-ray diffraction).", "Measured: density 3.1 g/cm³ (protoenstatite, theoretical density).", "Measured: formation enthalpy -3.2004 eV/atom (protoenstatite, 298 K).", "Measured: formation enthalpy -1544 kJ/mol (Pbcn, 298 K).", "Measured: formation enthalpy -3.2011 eV/atom (Pbcn, 298 K).", "Measured: volume 10.75 Å³/atom (diffraction).", "Measured: volume 11.19 Å³/atom (diffraction)."], "structure": {"cell": {"a": 9.264, "b": 8.726, "c": 5.318}, "sites": [["Mg", "4c", 0, 0.0962, 0.25], ["Mg", "4c", 0, 0.7372, 0.25], ["Si", "8d", 0.2078, 0.4088, 0.0663], ["O", "8d", 0.1181, 0.0939, 0.5783], ["O", "8d", 0.123, 0.2502, 0.0696], ["O", "8d", 0.1505, 0.4753, 0.79]], "relaxed_in": "r²SCAN", "before_relaxation": {"source": "a measured one from the Crystallography Open Database", "space_group": "Pbcn", "cell": {"a": 9.257, "b": 8.739, "c": 5.319}, "sites": [["Mg", "4c", 0, 0.0988, 0.25], ["Mg", "4c", 0, 0.7373, 0.25], ["Si", "8d", 0.2071, 0.4089, 0.069], ["O", "8d", 0.1197, 0.0945, 0.5772], ["O", "8d", 0.1212, 0.2512, 0.0713], ["O", "8d", 0.1537, 0.4773, 0.7982]]}}, "notes_on_the_results": {"notes": ["Through its 6 O, Mg1 shares edges with 5 Mg, and corners with 6 Si. Through its 6 O, Mg2 shares edges with 3 Mg and 2 Si, and corners with 4 Si. Through its 4 O, Si shares an edge with 1 Mg, and corners with 5 Mg and 2 Si (Si–O–Si 138°).", "The crystal lies 6 meV per atom above another structure of this formula, a measured one (COD 1548551) in space group P2_1/c. That structure has a formation energy of −3.069 eV per atom and 10.4 Å³ per atom, and is listed with 40 atoms in its primitive cell. On its own mesh of k-points, that structure's gap is 5.7 eV in r²SCAN.", "The relaxed crystal is itself among the listed phases, one from the Materials Project, and the Materials Project or the COD lists a sample in its space group.", "No moments survive from a start with parallel spins.", "The band gap is direct, at Γ."]}, "run_times": {"relaxation_and_ground_state": ["The learned potential PET-MAD, first guess at the structure, which DFT may not use (40 atoms): 17 s on 4 vCPUs (AMD EPYC).", "r²SCAN single point, 2 runs (40 atoms): 12 s (90 k-points) and 15 s (24 k-points, spin-polarised) on 16 vCPUs (AMD EPYC).", "r²SCAN relaxation (40 atoms, 24 k-points, 5 steps): 10 s on 16 vCPUs (AMD EPYC).", "r²SCAN single point with band energies (40 atoms, 24 k-points, bands at 35 k-points): 12 s on 16 vCPUs (AMD EPYC).", "r²SCAN single point with band energies (40 atoms, 24 k-points, bands at 4 k-points): 22 s on 4 vCPUs (AMD EPYC).", "Together these used 16 vCPU-minutes."]}}